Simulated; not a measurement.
{"formula": "BaAgF5", "space_group": "C2/c", "property": "electric field gradients and quadrupole couplings", "method": {"name": "r²SCAN", "program": "dft", "known_error": "In our tests on 74 crystals, 83 quadrupole couplings of various elements lay typically 10% from the measured ones, and within 25% four times in five, though small ones can be far off."}, "notes": ["The gradients are for atoms at rest. Vzz is the tensor's principal value of largest size. A coupling is the size of eQVzz/h, for the isotope's tabulated quadrupole moment Q (Stone, IAEA, INDC(NDS)-0833, 2021). A site's number counts its element's sites in the structure's order.", "The remaining notes are on the crystal's structure and ground state.", "In our tests on oxides and fluorides of Cu or Ag that is beyond divalent, the gap in r²SCAN was typically 45 to 65% narrower than HSE06's, which may itself be too wide."], "values": {"sites": {"Ag": {"Vzz_1e21_V_per_m2": -29.5, "asymmetry": 0.04}, "Ba": {"Vzz_1e21_V_per_m2": -9.22, "asymmetry": 0.59, "Vzz_axis": "along b (towards a neighbouring F)", "isotope": "137Ba", "quadrupole_coupling_size_MHz": 52.6, "highest_NQR_line_MHz": 27.8}, "F1": {"Vzz_1e21_V_per_m2": -2.99, "asymmetry": 0.67}, "F2": {"Vzz_1e21_V_per_m2": 19.5, "asymmetry": 0.09}, "F3": {"Vzz_1e21_V_per_m2": 20.1, "asymmetry": 0.15}}}, "structure": {"cell": {"a": 8.69, "b": 5.386, "c": 9.977, "beta": 113.69}, "sites": [["Ag", "4a", 0, 0, 0], ["Ba", "4e", 0, 0.471, 0.25], ["F", "4e", 0, 0.9672, 0.25], ["F", "8f", 0.1255, 0.3075, 0.5512], ["F", "8f", 0.1952, 0.1926, 0.1189]], "relaxed_in": "r²SCAN", "starting_structure": "a calculated one from the Alexandria database"}, "ground_state": {"method": "r²SCAN", "program": "dft", "energy_above_hull_meV_per_atom": 35, "magnetic_order": "none"}, "notes_on_the_results": {"notes": ["The remaining notes are on the crystal's structure and ground state.", "Another structure of this formula, one built by analogy with a form of BaYF₅, in space group P-1, lies 28 meV per atom below the crystal."]}, "run_times": {"this_property": ["r²SCAN single point with electric field gradients (14 atoms, 192 k-points): 19 s on 4 vCPUs (AMD EPYC)."]}}